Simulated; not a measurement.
{"formula": "VCu2Zn3", "space_group": "P4/mmm", "property": "orbital make-up of the electronic states", "method": {"name": "r²SCAN, with Löwdin's projections of the states", "program": "our DFT code", "known_error": "In our tests on 61 crystals, our DFT code and VASP agreed within 0.05 eV on a centre and 1 point on a share nine times in ten, but another choice of orbitals often changes a share by 10 to 60% of itself, and typically moves a centre by 0.1 eV, or by 0.3 for an early metal's d and 0.7 for a metal's p."}, "notes": ["Our DFT code projects the states on free atoms' orbitals, made orthogonal by Löwdin's method, and our own script averages over energy, so counts and shares are approximate.", "A shell's centre is the mean energy of the middle 80% of its filled states, over all its element's atoms, and its marks are the means around their 10% and 90% points. Its count includes its share of the bonds, so a formally empty shell has one too.", "In our tests against measurement (in arXiv:1505.05245 and arXiv:2007.11150), r²SCAN put the d states of Zn and Cd 1.6 to 3.2 eV too high.", "Energies are from the Fermi level, and states are counted down to −12 eV, or −17 for V 3d and Zn 3d. A shell may have gaps between its marks, so its centre is a mean and needn't be a level. Weight in a distant band can pull a mark far out, and the centre too.", "Densities of states are of both spins, and are converged to about 5%, except beside narrow peaks and in dips. Those at the Fermi level are averaged over about 0.1 eV, so beside a steep edge they take in its tail."], "caution": "Some of these results are doubtful; see the notes after them.", "structure": {"cell": {"a": 2.675, "c": 10.84}, "sites": [["V", "1a", 0, 0, 0], ["Cu", "2g", 0, 0, 0.3414], ["Zn", "1d", 0.5, 0.5, 0.5], ["Zn", "2h", 0.5, 0.5, 0.181]], "relaxed_in": "r²SCAN", "starting_structure": "a calculated one from the Alexandria database"}, "values": {"filled_shells": {"V 3d": {"electrons_per_atom": 4.2, "centre_eV": -1.55, "lower_mark_eV": -3.7, "upper_mark_eV": -0.5}, "Cu 3d": {"electrons_per_atom": 9.8, "centre_eV": -3.38, "lower_mark_eV": -4.6, "upper_mark_eV": -2.5}, "Zn 3d": {"electrons_per_atom": 10.0, "centre_eV": -7.66, "lower_mark_eV": -8.2, "upper_mark_eV": -7.1}}, "states_at_the_fermi_level_per_eV_per_atom": 0.23, "mean_states_per_eV_per_atom_in_ranges_from_the_fermi_level": {"−1.5 to 0 eV": 0.5, "−0.3 to 0 eV": 0.24, "0 to 0.3 eV": 0.28, "0 to 1.5 eV": 0.35}, "shares_at_the_fermi_level_percent": {"V 3d": 34, "Cu 3d": 7, "Zn 3d": 1, "the rest": 57}, "states_at_the_fermi_level_per_eV_per_atom_of_its_element": {"V 3d": 0.48, "Cu 3d": 0.053, "Zn 3d": 0.006}}, "ground_state": {"method": "r²SCAN", "program": "our DFT code", "energy_above_hull_meV_per_atom": 0, "magnetic_order": "antiferromagnetic"}, "notes_on_the_results": {"notes": ["Within 1.5 eV of the Fermi level the density of states, per eV and atom and averaged over about 0.1 eV, is highest (0.74) at −1.35 eV. It stays above half of that from −2.08 to −0.33 eV, which reaches beyond those 1.5 eV. Within 1.5 eV of the Fermi level it is lowest (0.23) at the Fermi level.", "The rest of the states lies in shells that aren't named, such as most elements' outer s, or in no orbital, as between the atoms. At the Fermi level it is so large that the named shells are a poor description. Most metals' empty p shells aren't projected on, so their neighbours' counts and shares take in part of that weight.", "The remaining notes are on the crystal's structure and ground state.", "Only some starts reach its moments, and DFT often gives such a metal moments that the real one lacks, so this one's may not be real."]}, "run_times": {"this_property": ["Our DFT code, r²SCAN single point with density of states (12 atoms, 324 k-points, 1,734-point k-mesh for the density of states, spin-polarised): 24 s on 16 vCPUs (AMD EPYC)."]}}